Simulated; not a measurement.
{"formula": "InP", "space_group": "F-43m", "property": "a dopant's or impurity's charge states, levels and formation energy", "of": {"defect": "Re on In's site"}, "series": ["Guests on In's site in InP (F-43m)", "Re on In's site in different crystals"], "results": {"r²SCAN+rVV10": {"method": {"name": "r²SCAN+rVV10 supercell at one k-point, searched from several starting structures in PBEsol, corrected for its size, and set against HSE06's band edges, with the energies of the states that are stable or nearly so from a larger supercell of 128 atoms at four k-points", "program": "VASP 6.6.1 for the supercells and the alignment of the band edges, and our DFT code for the host's permittivities, gap in HSE06 and competing phases, with our own scripts for the search, the relaxations and the size correction", "known_error": "As it's run here, against 33 measured levels of 4d and 5d metals on a site (21 in Si or Ge), this method was 0.18 eV off on average, or 14% of the gap (35% at worst), and mostly too high, where guessing mid-gap is 26% off. Any that it didn't find in the gap (5) count as at its edge. That passed our mark. The tests of the method as it's run here weren't blind: the calculation, and our rules for which values count, were refined after results on those cases had been seen, though nothing was fitted to them. Formation energies were checked only for 8 interstitial 3d metals in Si, and were 0.43 eV (16%) from measured ones on average, and mostly too low.", "formation_energies": "They are VASP's, all raised by 0.03 eV, which is our DFT code's difference from it on single points at a charge of 0, each with its own elements. That is because VASP's PAW files here are lighter."}, "values": {"host_band_gap_in_HSE06_eV": 1.42, "stable_charges": [2, 1, 0], "transition_levels": [{"charges": "+2/+1", "above_valence_band_eV": 0.23, "below_conduction_band_eV": 1.19}, {"charges": "+1/0", "above_valence_band_eV": 0.55, "below_conduction_band_eV": 0.87}], "formation_energy_with_fermi_level_at_valence_band_top_eV": {"+3": 2.2, "+2": 1.73, "+1": 1.95, "0": 2.5, "-1": 4.14, "-2": 6.03}, "formation_energy_with_fermi_level_in_mid_gap_eV": 2.5, "growth_for_these_energies": {"favours_the_defect": "most", "chemical_potentials_from_elements_at_0_K_eV": {"Re": -0.15, "In": -0.05}, "in_equilibrium_with": ["solid Re₂P from the Materials Project", "solid Re₃P₄ from the Materials Project"]}, "unpaired_electrons": {"+2": 2, "+1": 1, "0": 0}}, "bader_charges": {"method": "Bader's partition of r²SCAN+rVV10's density in our DFT code, on VASP's structures and spins, in units of e. They are usually much smaller than formal charges.", "by_the_cell's_charge": {"+2": {"guest": 0.73, "atom_that_it_replaces": 0.97, "nearest_neighbours": [{"element": "P", "count": 4, "mean_charge": -0.77, "in_the_perfect_crystal": -0.97}]}, "+1": {"guest": 0.66, "atom_that_it_replaces": 0.97, "nearest_neighbours": [{"element": "P", "count": 4, "mean_charge": -0.79, "in_the_perfect_crystal": -0.97}]}, "0": {"guest": 0.58, "atom_that_it_replaces": 0.97, "nearest_neighbours": [{"element": "P", "count": 4, "mean_charge": -0.81, "in_the_perfect_crystal": -0.97}]}}}, "second_code": {"method": "Our DFT code repeated the stable states in r²SCAN+rVV10 as single points on VASP's structures and spins, with its own PAW files and its own energies of the elements. It then searched each for a lower electronic state, with the spin free and the atoms held. The structures, the band edges, any change in a larger supercell and any hydrogen-like estimate are taken from the first calculation, so those aren't checked.", "levels_above_valence_band": {"(+2/+1)": {"VASP_eV": 0.23, "dft_eV": 0.24, "difference_as_percent_of_the_gap": 0.8}, "(+1/0)": {"VASP_eV": 0.55, "dft_eV": 0.56, "difference_as_percent_of_the_gap": 1.0}}, "formation_energy_from_the_elements_in_mid_gap": {"VASP_eV": 2.38, "dft_eV": 2.4, "difference_as_percent": 1.3}, "search_by_charge": {"+2": "It found no state more than 0.05 eV lower.", "+1": "It found no state more than 0.05 eV lower.", "0": "It found no state more than 0.05 eV lower."}}, "g0w0": {"method": "Our DFT code ran G₀W₀ from r²SCAN, without spin–orbit coupling, on the host's own cell, with a k-mesh of 4×4×4, and on the defect's closed shells, with the supercell's 54 sites and one k-point. A closed shell's quasiparticle gives the level with the atoms held, and our own code corrects that for the cell's size, taking its charge as a point. VASP's energy of the relaxation that follows is added where an electron leaves, and subtracted where one arrives. A level that takes several electrons at once is the mean of its steps. These levels weren't converged in the cell's size or checked against measurements, and a d or f level can depend strongly on the functional from which G₀W₀ starts.", "host's_gap_eV": 1.41, "levels": {"(+1/0)": {"r²SCAN+rVV10's_level_as_percent_of_HSE06's_gap": 39, "G₀W₀'s_level_above_its_valence_band_eV": 0.63, "as_percent_of_its_gap": 45, "steps": [{"from_charge": 0, "to_charge": 1, "G₀W₀'s_level_with_the_atoms_held_eV": 0.52, "r²SCAN+rVV10's_relaxation_energy_eV": 0.1, "change_in_a_larger_supercell_eV": 0.02}]}}}}, "HSE06": {"method": {"name": "HSE06 supercell at one k-point, with the atoms relaxed from where r²SCAN+rVV10 left them after a search in PBEsol, and corrected for its size, with r²SCAN+rVV10's changes of energy in a larger supercell of 128 atoms at four k-points", "program": "Our DFT code, after the semilocal runs in VASP 6.6.1, with our own scripts for the search, the relaxations and the size correction", "known_error": "As it's run here, against 33 measured levels of 4d and 5d metals on a site (21 in Si or Ge), this method was 0.12 eV off on average, or 10% of the gap (32% at worst), and mostly too high, where guessing mid-gap is 26% off. Any that it didn't find in the gap (6) count as at its edge. That passed our mark. The tests of the method as it's run here weren't blind: the calculation, and our rules for which values count, were refined after results on those cases had been seen, though nothing was fitted to them."}, "values": {"host_band_gap_eV": 1.42, "stable_charges": [2, 1, 0], "transition_levels": [{"charges": "+2/+1", "above_valence_band_eV": 0.15, "below_conduction_band_eV": 1.27}, {"charges": "+1/0", "above_valence_band_eV": 0.52, "below_conduction_band_eV": 0.9}]}}, "DD-RSH-CAM": {"method": {"name": "DD-RSH-CAM supercell at one k-point, with the atoms relaxed from where r²SCAN+rVV10 left them after a search in PBEsol, and corrected for its size, with r²SCAN+rVV10's changes of energy in a larger supercell of 128 atoms at four k-points", "program": "Our DFT code, after the semilocal runs in VASP 6.6.1, with our own scripts for the search, the relaxations and the size correction", "known_error": "As it's run here, against 31 measured levels of 4d and 5d metals on a site (21 in Si or Ge), this method was 0.17 eV off on average, or 13% of the gap (32% at worst), and mostly too high, where guessing mid-gap is 25% off. Any that it didn't find in the gap (6) count as at its edge. That passed our mark. It gave no value for 2 more. The tests of the method as it's run here weren't blind: the calculation, and our rules for which values count, were refined after results on those cases had been seen, though nothing was fitted to them."}, "values": {"host_band_gap_eV": 1.45, "stable_charges": [2, 1, 0], "transition_levels": [{"charges": "+2/+1", "above_valence_band_eV": 0.22, "below_conduction_band_eV": 1.23}, {"charges": "+1/0", "above_valence_band_eV": 0.56, "below_conduction_band_eV": 0.89}], "capture_of_a_carrier": {"check_of_the_relaxation_energy": {"method": "r²SCAN+rVV10 in VASP, on its own structures, corrected for each cell's size", "in_the_first_supercell_at_one_k_point_eV": 0.12, "in_128_atoms_with_four_k_points_eV": 0.09}, "charge_before": 1, "captures": "electron", "zero_phonon_line_eV": 0.89, "relaxation_energy_eV": 0.11, "mean_phonon_energy_meV": null, "huang_rhys_factor": null, "classical_barrier_to_nonradiative_capture_eV": null, "emission_peak_if_radiative_eV": 0.78, "emission_width_at_300_K_eV": 0.17}}}}, "formation_energy_from_the_elements_in_mid_gap": {"about": "The guest comes from its element at 0 K, and any atom that it replaces returns to its own, so no compound limits their chemical potentials. The Fermi level is in the middle of HSE06's gap, and each method has its own lowest charge there. The elements have r²SCAN's structures and magnetic orders in each method, but for weak moments and moves worth under 0.05 eV, and any change that r²SCAN found in a larger supercell is added in each. Unless it's noted otherwise, the r²SCAN and rev-vdW-DF2 values are VASP's, shifted by our DFT code's difference from it on single points in r²SCAN. The HSE06 value comes from the same code and supercells as its levels, with no dispersion forces. The rev-vdW-DF2 value comes from single points in VASP on r²SCAN's structures and spins, at each charge within 0.5 eV of the lowest in r²SCAN. HSE06's and rev-vdW-DF2's formation energies haven't been checked against measurements. HSE06's value rests on elemental Re, and a hybrid is poorly suited to a metal with partly filled d bands.", "r²SCAN+rVV10": {"program": "VASP, shifted towards our DFT code", "charge": 0, "energy_eV": 2.4}, "HSE06": {"program": "our DFT code", "charge": 0, "energy_eV": 2.33, "by_charge_with_fermi_level_at_valence_band_top_eV": {"+2": 1.67, "+1": 1.81, "0": 2.33}}, "rev-vdW-DF2": {"program": "VASP, shifted towards our DFT code", "charge": 0, "energy_eV": 2.11}, "agreement": {"on_the_sign": "they agree", "spread_eV": 0.29, "spread_as_percent_of_the_mean_size": 13}}, "explaining_quantities": {"about": "These are for the first supercell, and the charges that came out stable, except those whose energy is only an estimate. Each functional relaxes from the last one's structure, and stops once it's predicted to gain under 8 meV more (16 in r²SCAN, after its first step), so distances may be a few hundredths of an Å off its own minimum, or still the last one's. One k-point can split bonds that should be equal, by as much as 6% for a soft centre in a narrow gap, and so a splitting of that size doesn't show a real distortion. A guest's move off its site may be false too. Orbitals are Kohn–Sham ones at the supercell's one k-point, which misses the band edges, and count from that functional's own valence-band top with no correction for the cell's charge, so they aren't transition levels. The nearest atoms needn't all be bonded.", "host_band_edges_on_r²SCAN+rVV10's_structure_with_the_mean_potentials_aligned": {"r²SCAN+rVV10": {"valence_band_top_eV": 0.0, "conduction_band_bottom_eV": 1.06}, "HSE06": {"valence_band_top_eV": -0.24, "conduction_band_bottom_eV": 1.18}}, "host_static_permittivity_in_r²SCAN_principal_values": [12.5, 12.5, 12.5], "r²SCAN+rVV10": {"moments_and_shares": "within VASP's atomic spheres", "nearest_atoms_of_the_replaced_atom_Å": {"P": [2.54, 2.55, 2.55, 2.55]}, "by_charge": {"+2": {"nearest_atoms_Å": {"P": [2.31, 2.31, 2.33, 2.33]}, "guest_off_its_site_Å": 0.03, "largest_move_of_a_host_atom_Å": 0.26, "the_cell's_moment_μB": 2, "moment_on_the_guest_μB": 1.21, "highest_filled_orbital": {"eV": -0.23, "percent_on_the_guest": 12}, "lowest_empty_orbital": {"eV": 0.39, "percent_on_the_guest": 60}}, "+1": {"nearest_atoms_Å": {"P": [2.32, 2.32, 2.32, 2.32]}, "guest_off_its_site_Å": 0.03, "largest_move_of_a_host_atom_Å": 0.25, "the_cell's_moment_μB": 1, "moment_on_the_guest_μB": 0.63, "highest_filled_orbital": {"eV": 0.24, "percent_on_the_guest": 59}, "lowest_empty_orbital": {"eV": 0.5, "percent_on_the_guest": 60}}, "0": {"nearest_atoms_Å": {"P": [2.31, 2.31, 2.33, 2.33]}, "guest_off_its_site_Å": 0.02, "largest_move_of_a_host_atom_Å": 0.23, "the_cell's_moment_μB": 0, "highest_filled_orbital": {"eV": 0.36, "percent_on_the_guest": 60}, "lowest_empty_orbital": {"eV": 1.23, "percent_on_the_guest": 46}}}}, "HSE06": {"moments_and_shares": "Hirshfeld's and Voronoi's, in our DFT code", "nearest_atoms_of_the_replaced_atom_Å": {"P": [2.54, 2.55, 2.55, 2.55]}, "by_charge": {"+2": {"no_atom_moved_in_this_functional": true, "nearest_atoms_Å": {"P": [2.31, 2.31, 2.33, 2.33]}, "guest_off_its_site_Å": 0.03, "largest_move_of_a_host_atom_Å": 0.26, "the_cell's_moment_μB": 2, "moment_on_the_guest_μB": 1.2, "highest_filled_orbital": {"eV": -0.29, "percent_on_the_guest": 5}, "lowest_empty_orbital": {"eV": 0.83, "percent_on_the_guest": 41}}, "+1": {"no_atom_moved_in_this_functional": true, "nearest_atoms_Å": {"P": [2.32, 2.32, 2.32, 2.32]}, "guest_off_its_site_Å": 0.03, "largest_move_of_a_host_atom_Å": 0.25, "the_cell's_moment_μB": 1, "moment_on_the_guest_μB": 0.63, "highest_filled_orbital": {"eV": 0.12, "percent_on_the_guest": 37}, "lowest_empty_orbital": {"eV": 1.0, "percent_on_the_guest": 43}}, "0": {"no_atom_moved_in_this_functional": true, "nearest_atoms_Å": {"P": [2.31, 2.31, 2.33, 2.33]}, "guest_off_its_site_Å": 0.02, "largest_move_of_a_host_atom_Å": 0.23, "the_cell's_moment_μB": 0, "highest_filled_orbital": {"eV": 0.29, "percent_on_the_guest": 39}, "lowest_empty_orbital": {"eV": 1.72, "percent_on_the_guest": 29}}}}, "DD-RSH-CAM": {"moments_and_shares": "Hirshfeld's and Voronoi's, in our DFT code", "nearest_atoms_of_the_replaced_atom_Å": {"P": [2.54, 2.55, 2.55, 2.55]}, "by_charge": {"+2": {"nearest_atoms_Å": {"P": [2.3, 2.3, 2.32, 2.32]}, "guest_off_its_site_Å": 0.05, "largest_move_of_a_host_atom_Å": 0.28, "the_cell's_moment_μB": 2, "moment_on_the_guest_μB": 1.28, "highest_filled_orbital": {"eV": -0.29, "percent_on_the_guest": 3}, "lowest_empty_orbital": {"eV": 1.0, "percent_on_the_guest": 41}}, "+1": {"nearest_atoms_Å": {"P": [2.31, 2.31, 2.32, 2.32]}, "guest_off_its_site_Å": 0.04, "largest_move_of_a_host_atom_Å": 0.26, "the_cell's_moment_μB": 1, "moment_on_the_guest_μB": 0.67, "highest_filled_orbital": {"eV": 0.05, "percent_on_the_guest": 36}, "lowest_empty_orbital": {"eV": 1.14, "percent_on_the_guest": 42}}, "0": {"nearest_atoms_Å": {"P": [2.31, 2.31, 2.32, 2.32]}, "guest_off_its_site_Å": 0.03, "largest_move_of_a_host_atom_Å": 0.24, "the_cell's_moment_μB": 0, "highest_filled_orbital": {"eV": 0.18, "percent_on_the_guest": 37}, "lowest_empty_orbital": {"eV": 1.81, "percent_on_the_guest": 28}}}}}, "structure": {"host": {"relaxed_in": "r²SCAN+rVV10", "relaxed_by": "our DFT code", "cell": {"a": 5.886}, "sites": [["In", "4a", 0, 0, 0], ["P", "4c", 0.25, 0.25, 0.25]], "starting_structure": "a measured one from the Crystallography Open Database"}, "defect_in_r²SCAN+rVV10": {"supercell_vectors_Å": [[-8.829, 0.0, 8.829], [0.0, 8.829, 8.829], [-8.829, 8.829, 0.0]], "the_16_nearest_atoms_from_the_guest_by_charge_Å": {"+2": [["P", -1.32, 1.36, -1.31], ["P", 1.32, 1.37, 1.31], ["P", 1.35, -1.32, -1.36], ["P", -1.36, -1.32, 1.35], ["In", 2.95, -2.91, 0.04], ["In", 0.04, -2.91, 2.95], ["In", -0.05, -2.91, -2.96], ["In", -2.96, -2.91, -0.05], ["In", 2.95, 0.0, 2.95], ["In", -2.95, 0.08, 2.95], ["In", 2.95, 0.08, -2.96], ["In", -2.96, 0.0, -2.96], ["In", 2.95, 2.99, -0.06], ["In", -0.06, 2.99, 2.95], ["In", -2.96, 3.0, 0.05], ["In", 0.05, 3.0, -2.96]], "+1": [["P", 1.33, 1.35, 1.33], ["P", -1.33, 1.35, -1.33], ["P", 1.35, -1.33, -1.34], ["P", -1.36, -1.32, 1.34], ["In", 0.02, -2.9, 2.94], ["In", 2.93, -2.91, 0.02], ["In", -2.94, -2.91, -0.03], ["In", -0.03, -2.91, -2.94], ["In", 2.92, 0.05, -2.93], ["In", -2.93, 0.05, 2.93], ["In", 2.93, 0.01, 2.94], ["In", -2.93, 0.01, -2.94], ["In", 2.92, 2.96, -0.03], ["In", -2.93, 2.96, 0.03], ["In", -0.04, 2.98, 2.94], ["In", 0.03, 2.98, -2.95]], "0": [["P", 1.34, -1.33, -1.34], ["P", -1.34, -1.33, 1.34], ["P", 1.34, 1.35, 1.34], ["P", -1.34, 1.36, -1.34], ["In", -0.01, -2.9, -2.92], ["In", -2.92, -2.9, -0.01], ["In", 2.92, -2.9, 0.01], ["In", 0.0, -2.9, 2.92], ["In", -2.92, 0.02, 2.92], ["In", 2.92, 0.02, -2.92], ["In", 2.92, 0.02, 2.92], ["In", -2.93, 0.02, -2.92], ["In", 2.92, 2.94, -0.01], ["In", -0.01, 2.94, 2.92], ["In", -2.92, 2.94, 0.01], ["In", 0.01, 2.94, -2.92]]}}}, "notes": {"on all the methods": ["Charges from +4 to −4 were calculated, in a supercell of 54 atoms whose images lie 12.5 Å apart. There, at one mean-value k-point, away from Γ, VASP relaxed 61 defect structures with PBEsol, and then, with r²SCAN+rVV10, the best at each charge that the defect held. A relaxation stops, often at its first step in the second functional, once it is predicted to gain under 4 meV more in the first or 8 meV in the second (16 after its first step), and that gain is counted. One that runs out of steps may have up to 50 meV left. The size correction (after Kumagai and Oba) uses a static permittivity of 12.5. Of the structures in PBEsol, 24 began from random distortions, at charges of +3, +2, +1, 0, −1 and −2. Where PBEsol left other forms near the best there, the lowest few were relaxed in r²SCAN+rVV10 too. That stage found no clearly lower state that is counted.", "Only the nearest neighbours are listed, so longer bonds may be left out.", "Every value leaves out spin–orbit coupling, which in r²SCAN+rVV10 narrows the host's gap by 0.03 eV (3%). It is strong in the 5d shell of Re, so any level or spin that involves that shell is less sure.", "The host was relaxed with its symmetry kept. On a coarser k-mesh that both codes took, VASP's gap with the supercell's PAW files differs from our DFT code's in HSE06 by −0.004 eV (−0.2%), and in DD-RSH-CAM by −0.016 eV (−1.1%).", "DD-RSH-CAM's share of exact exchange comes from the electronic permittivity in r²SCAN, and wasn't made self-consistent. Fitted to the screening in the random-phase approximation on r²SCAN's bands, its inverse range is 1.20 Å⁻¹.", "The search can still miss a lower structure. In 91 settled defects of a random sample, twelve further random starting structures at each charge that they held lowered the least energy at some Fermi level by over 0.1 eV in 11, in r²SCAN's first supercell. The median of those falls was 0.4 eV (17% of the gap), and the largest 1.9 eV. Counting unstable charges too, 27 of 424 states fell by over 0.1 eV. This record's values include no such further random structures.", "To scale any error here, 0.1 eV is 7.1% of this crystal's gap in HSE06. The tests and other runs of ours that the methods' notes cite mostly used earlier builds of the programs."], "on r²SCAN+rVV10": ["Aligned by the mean electrostatic potential, HSE06's valence-band top lies 0.24 eV below r²SCAN+rVV10's, and its conduction-band bottom 0.12 eV above r²SCAN+rVV10's, whose gap is 1.06 eV with the supercell's settings. Unless it is said below, a deep level stays put while those edges move, so its depth changes by that edge's shift.", "With r²SCAN+rVV10, VASP also relaxed the states that are stable or nearly so in a larger supercell, of 128 atoms whose images lie 16.6 Å apart, and corrected them likewise. That changed their energies by −0.05 eV at +2, −0.02 eV at +1, 0.00 eV at 0 and +0.20 eV at −1. In that cell they and the perfect crystal were last relaxed with four k-points in place of one, which by itself changed their energies by up to 0.08 eV. The results include those changes, while the structures and the relaxation that follows a capture are the first cell's. Any other charge takes the change of the nearest one that was repeated. Counting from the valence-band top, the first cell alone gave (+2/+1) at 0.20 eV; (+1/0) at 0.53 eV.", "No negative state was found to be stable in the gap (though the crossing (0/−1) lies only 0.23 eV inside the conduction band).", "At a charge of +2, with two unpaired electrons and 72% of the atoms' spin on one Re, it has 4 P at 2.32 Å, where In had 4 P at 2.55 Å. At a charge of +1, with one unpaired electron and 74% of the atoms' spin on one Re, it has 4 P at 2.32 Å, where In had 4 P at 2.55 Å. At a charge of 0, it has 4 P at 2.32 Å, where In had 4 P at 2.55 Å.", "At a charge of +1 the defect can capture an electron from the conduction-band bottom, which frees 0.87 eV. The atoms then move, by 1.3 amu^½ Å in mass-weighted distance, and give 0.12 eV to phonons, so the emission peaks at 0.74 eV. Of that relaxation, 0.04 eV is the correction for the cell's size, mostly for the ions' polarisation beyond it. The motion and its forces are only those within the cell. By the forces that set off that motion, the phonons' mean energy is 24 meV, and so the Huang–Rhys factor is 5.2. That makes the band 0.13 eV wide at half its height in the cold, and 0.19 eV at 300 K. The two states' parabolas cross 1.1 eV up, which is the classical barrier to capture without light. Any error in HSE06's gap passes into these energies. Stiff modes rule the phonons' mean energy, so the Huang–Rhys factor is a lower bound. This isn't the light of a transition within Re's own d or f shells, which wasn't calculated. In our tests of an earlier version of this method in GaN, emission peaks were 0.15 to 0.9 eV too low, or 4 to 26% of its gap.", "Where Re has a partly filled d or f shell, its levels are less sure, since r²SCAN misplaces such a shell. That near the valence-band top, and at so high a charge, (+2/+1) may not lie in the gap at all, given the error of the correction for the cell's size.", "With the Fermi level at the valence-band top, the formation energy is 2.95 eV at a charge of +4, 8.50 eV at −3 and 11.32 eV at −4. By these runs those charges are never stable, and in a larger cell the defect may not keep them.", "At a charge of +3, where it isn't stable, the last carriers may be the band's own, which only so small a cell holds near the defect. The level (+2/+1) lies inside r²SCAN's own valence band, and would leave the gap if it moved with that edge to HSE06's.", "The chemical potentials rest on energies at 0 K in r²SCAN+rVV10, by our DFT code, of the elements, the host and any competing phases, each relaxed within its symmetry and searched for lower magnetic states in small cells. Those phases were picked from lists of known and predicted crystals by earlier calculations and learned potentials' estimates, so one may have been missed. Unmeasured cells that seem to be only the host with a little of the guest weren't counted."], "on HSE06": ["Our DFT code then relaxed the perfect cell and eleven of the defect's structures in HSE06, on the same lattice but without dispersion forces. The perfect cell's atoms hardly moved. The valence-band top is the perfect cell's highest level, moved by HSE06's step from its k-point to the true top, and the gap of 1.4 eV is HSE06's by our DFT code.", "At each structure's end our DFT code searched for a lower electronic state, with the net spin free. The atoms were held in that search, so it can miss a state that is lower only once they have moved. For the states that count it found none more than 0.03 eV lower.", "With r²SCAN+rVV10, VASP also relaxed the states that are stable or nearly so in a larger supercell, of 128 atoms whose images lie 16.6 Å apart, and corrected them likewise. That changed their energies by −0.05 eV at +2, −0.02 eV at +1, 0.00 eV at 0 and +0.20 eV at −1. In that cell they and the perfect crystal were last relaxed with four k-points in place of one, which by itself changed their energies by up to 0.08 eV. HSE06 wasn't run in that cell, and its energies at those charges are given the same changes. Any other charge takes the change of the nearest one that was repeated.", "As the Fermi level rises through the gap, the defect's charge goes from +2 to +1, then 0. (+2/+1) lies 0.15 eV above the valence-band top and 1.27 eV below the conduction-band bottom. (+1/0) lies 0.52 eV above the valence-band top and 0.90 eV below the conduction-band bottom. No negative state was found to be stable in the gap (though the crossing (0/−1) lies only 0.28 eV inside the conduction band).", "Counting from the valence-band top, the study from r²SCAN+rVV10's energies, in the same gap, has (+2/+1) at 0.23 eV; (+1/0) at 0.55 eV.", "At a charge of +2, with two unpaired electrons and 60% of the atoms' spin on one Re, it has 4 P at 2.32 Å, where In had 4 P at 2.55 Å. At a charge of +1, with one unpaired electron and 63% of the atoms' spin on one Re, it has 4 P at 2.32 Å, where In had 4 P at 2.55 Å. At a charge of 0, it has 4 P at 2.32 Å, where In had 4 P at 2.55 Å.", "The defect's own relaxation in HSE06 gained 0.04 eV at +4, 0.02 eV at +3, 0.00 eV at +2, 0.00 eV at +1, 0.00 eV at 0, 0.00 eV at −1, 0.00 eV at −2, 0.00 eV at −3 and 0.01 eV at −4.", "At a charge of +1 the defect can capture an electron from the conduction-band bottom, which frees 0.90 eV. The atoms then move, by 1.3 amu^½ Å in mass-weighted distance, and give 0.13 eV to phonons, so the emission peaks at 0.77 eV. Of that relaxation, 0.04 eV is the correction for the cell's size, mostly for the ions' polarisation beyond it. The motion and its forces are only those within the cell. By the forces that set off that motion, the phonons' mean energy is 25 meV, and so the Huang–Rhys factor is 5.1. That makes the band 0.13 eV wide at half its height in the cold, and 0.20 eV at 300 K. The two states' parabolas cross 1.1 eV up, which is the classical barrier to capture without light. Any error in HSE06's gap passes into these energies. Stiff modes rule the phonons' mean energy, so the Huang–Rhys factor is a lower bound. This isn't the light of a transition within Re's own d or f shells, which wasn't calculated. This hybrid's light, as it's calculated here, wasn't checked against measurement.", "Where Re has a partly filled d or f shell, its levels are less sure, since its starting structures and spins come from semilocal functionals, and a hybrid too can misplace such a shell. That near the valence-band top, and at so high a charge, (+2/+1) may not lie in the gap at all, given the error of the correction for the cell's size."], "on DD-RSH-CAM": ["Our DFT code then relaxed the perfect cell and eleven of the defect's structures in DD-RSH-CAM, on the same lattice but without dispersion forces. The perfect cell's atoms hardly moved. The valence-band top is the perfect cell's highest level, moved by DD-RSH-CAM's step from its k-point to the true top, and the gap of 1.5 eV is DD-RSH-CAM's by our DFT code. DD-RSH-CAM's share of exact exchange falls from 100% at short range to 10% at long range, which is the inverse of the crystal's electronic permittivity, and is half way between at 0.4 Å.", "At each structure's end our DFT code searched for a lower electronic state, with the net spin free. The atoms were held in that search, so it can miss a state that is lower only once they have moved. For the states that count it found none more than 0.03 eV lower.", "With r²SCAN+rVV10, VASP also relaxed the states that are stable or nearly so in a larger supercell, of 128 atoms whose images lie 16.6 Å apart, and corrected them likewise. That changed their energies by −0.05 eV at +2, −0.02 eV at +1, 0.00 eV at 0 and +0.20 eV at −1. In that cell they and the perfect crystal were last relaxed with four k-points in place of one, which by itself changed their energies by up to 0.08 eV. DD-RSH-CAM wasn't run in that cell, and its energies at those charges are given the same changes. Any other charge takes the change of the nearest one that was repeated.", "As the Fermi level rises through the gap, the defect's charge goes from +2 to +1, then 0. (+2/+1) lies 0.22 eV above the valence-band top and 1.23 eV below the conduction-band bottom. (+1/0) lies 0.56 eV above the valence-band top and 0.89 eV below the conduction-band bottom. No negative state was found to be stable in the gap (though the crossing (0/−1) lies only 0.29 eV inside the conduction band).", "Counting from the valence-band top, the study from r²SCAN+rVV10's energies, in HSE06's gap of 1.4 eV, has (+2/+1) at 0.23 eV; (+1/0) at 0.55 eV. That puts (+2/+1) 1.19 eV and (+1/0) 0.87 eV below HSE06's conduction-band bottom.", "At a charge of +2, with two unpaired electrons and 64% of the atoms' spin on one Re, it has 4 P at 2.31 Å, where In had 4 P at 2.55 Å. At a charge of +1, with one unpaired electron and 67% of the atoms' spin on one Re, it has 4 P at 2.31 Å, where In had 4 P at 2.55 Å. At a charge of 0, it has 4 P at 2.31 Å, where In had 4 P at 2.55 Å.", "The defect's own relaxation in DD-RSH-CAM gained 0.04 eV at +4, 0.01 eV at +3, 0.00 eV at +2, 0.00 eV at +1, 0.00 eV at 0, 0.01 eV at −1, 0.01 eV at −2, 0.01 eV at −3 and 0.01 eV at −4.", "At a charge of +1 the defect can capture an electron from the conduction-band bottom, which frees 0.89 eV. The atoms then move, by 1.4 amu^½ Å in mass-weighted distance, and give 0.11 eV to phonons, so the emission peaks at 0.78 eV. Of that relaxation, 0.04 eV is the correction for the cell's size, mostly for the ions' polarisation beyond it. The motion and its forces are only those within the cell. They relax too little within the cell for the phonons' energy to be told from noise, but by a classical estimate the band is 0.17 eV wide at half its height at 300 K. As it came, that energy is 27 meV, for a Huang–Rhys factor of 3.9, which is only for information. The two states' parabolas cross 1.5 eV up, which is the classical barrier to capture without light. Any error in DD-RSH-CAM's gap passes into these energies. This isn't the light of a transition within Re's own d or f shells, which wasn't calculated. With so little relaxation the barrier can't be told from noise either. This hybrid's light, as it's calculated here, wasn't checked against measurement.", "Where Re has a partly filled d or f shell, its levels are less sure, since its starting structures and spins come from semilocal functionals, and a hybrid too can misplace such a shell. That near the valence-band top, and at so high a charge, (+2/+1) may not lie in the gap at all, given the error of the correction for the cell's size."]}, "run_times": ["HSE06 single point, with a search for lower states, in our DFT code, 2 runs (54 atoms): 9 to 14 s each on one H200.", "HSE06 relaxation, with a search for lower states, in our DFT code, 12 runs (54 atoms): 12 to 30 s each on one H200.", "HSE06 band edges of the host in our DFT code (2 atoms): 4 s on 16 vCPUs (AMD EPYC).", "DD-RSH-CAM single point, with a search for lower states, in our DFT code, 2 runs (54 atoms): 11 to 26 s each on one H200.", "DD-RSH-CAM relaxation, with a search for lower states, in our DFT code, 12 runs (54 atoms): 10 to 43 s each on one H200.", "DD-RSH-CAM band edges of the host in our DFT code (2 atoms): 5 s on 16 vCPUs (AMD EPYC).", "HSE06 single point of a reference in our DFT code, 2 runs (1 to 2 atoms): 15 to 20 s each on 8 vCPUs (AMD EPYC).", "r²SCAN+rVV10 single point, with a search for lower states, in our DFT code, 4 runs (54 atoms): 35 to 86 s each on 8 vCPUs (AMD EPYC).", "r²SCAN+rVV10 single point of a reference in our DFT code, 2 runs (1 to 2 atoms): 3 to 6 s each on 8 vCPUs (AMD EPYC).", "G₀W₀ of the host in our DFT code (2 atoms): 6 s on 16 vCPUs (AMD EPYC).", "G₀W₀ of a doped supercell in our DFT code (54 atoms): 63 s on 16 vCPUs (AMD EPYC)."]}